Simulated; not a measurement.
{"formula": "BiScIn2O6", "space_group": "R3", "property": "electric field gradients and quadrupole couplings", "method": {"name": "r²SCAN", "program": "dft", "known_error": "In our tests on 74 crystals, 83 quadrupole couplings of various elements lay typically 10% from the measured ones, and within 25% four times in five, though small ones can be far off."}, "notes": ["The gradients are for atoms at rest. Vzz is the tensor's principal value of largest size. A coupling is the size of eQVzz/h, for the isotope's tabulated quadrupole moment Q (Stone, IAEA, INDC(NDS)-0833, 2021, and for Bi arXiv:2503.19488). A site's number counts its element's sites in the structure's order. The gradients are calculated with harder PAW data than usual, which can change the gradients at elements other than Bi by about a tenth.", "Spin–orbit coupling is left out, which can move the gradients at and beside Bi and In. In our tests it moved some heavy elements' by next to nothing, and Bi's in Bi₂Se₃ by over half.", "The remaining notes are on the crystal's structure and ground state.", "With spin–orbit coupling a gap in r²SCAN is usually too narrow, so it needn't be nearer the real one than the gap without."], "values": {"sites": {"Bi": {"Vzz_1e21_V_per_m2": 13.3, "asymmetry": 0.0, "Vzz_axis": "along c", "isotope": "209Bi", "quadrupole_coupling_size_MHz": 136, "highest_NQR_line_MHz": 22.7}, "Sc": {"Vzz_1e21_V_per_m2": 1.43, "asymmetry": 0.0, "isotope": "45Sc", "quadrupole_coupling_size_MHz": 7.6, "highest_NQR_line_MHz": 1.63}, "In1": {"Vzz_1e21_V_per_m2": 3.11, "asymmetry": 0.0, "isotope": "115In", "quadrupole_coupling_size_MHz": 58.1, "highest_NQR_line_MHz": 9.69}, "In2": {"Vzz_1e21_V_per_m2": 5.55, "asymmetry": 0.0, "isotope": "115In", "quadrupole_coupling_size_MHz": 104, "highest_NQR_line_MHz": 17.3}, "O1": {"Vzz_1e21_V_per_m2": 3.89, "asymmetry": 0.63, "isotope": "17O", "quadrupole_coupling_size_MHz": 2.41, "highest_NQR_line_MHz": 0.677}, "O2": {"Vzz_1e21_V_per_m2": 3.94, "asymmetry": 0.76, "isotope": "17O", "quadrupole_coupling_size_MHz": 2.44, "highest_NQR_line_MHz": 0.671}}}, "structure": {"cell": {"a": 5.605, "c": 14.685}, "sites": [["Bi", "3a", 0, 0, 0], ["Sc", "3a", 0, 0, 0.4883], ["In", "3a", 0, 0, 0.2759], ["In", "3a", 0, 0, 0.7814], ["O", "9b", 0.0265, 0.6689, 0.5479], ["O", "9b", 0.0344, 0.2954, 0.3859]], "relaxed_in": "r²SCAN", "starting_structure": "a calculated one from the Alexandria database"}, "ground_state": {"method": "r²SCAN", "program": "dft", "energy_above_hull_meV_per_atom": 78, "magnetic_order": "none"}, "notes_on_the_results": {"notes": ["By Löwdin's projections, Bi's p orbital along the axis of Vzz holds 0.51 electrons, and the two across it 0.52 each on average. These counts move charge from anions to cations, so they compare only between sites with like neighbours, and to about 0.03 electron. In our tests an imbalance of under 0.2 electron followed the gradient poorly.", "The remaining notes are on the crystal's structure and ground state.", "Without spin–orbit coupling, a wide gap in r²SCAN of an oxide of Bi is typically within about 10% of the measured edge of absorption."]}, "run_times": {"this_property": ["r²SCAN single point with electric field gradients (10 atoms, 7×7×7 k-mesh, 800 eV cutoff): 35 s on 4 vCPUs (AMD EPYC).", "r²SCAN single point (10 atoms, 7×7×7 k-mesh): 19 s on 4 vCPUs (AMD EPYC).", "Together these used 3.6 vCPU-minutes."]}}